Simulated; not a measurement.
{"formula": "SiNF", "space_group": "Pmn2_1", "property": "surface energy and band edges", "of": {"face": "(0 1 0)", "termination": "F, with Si at 1.58 Å beneath it as cut"}, "method": {"name": "r²SCAN+rVV10 on a slab, with HSE06 for the band edges that are marked so", "program": "dft", "known_error": "In our tests on ten faces, ionisation energies were on average 0.4 eV off in HSE06 and 0.8 in r²SCAN, and up to 1.1 and 1.7 too low (MgO), and seven faces' affinities 0.3 and 0.4 eV off on average, and up to 0.9 and 1.2; the surface energy is untested."}, "notes": ["Layers, chains or molecules can stay where the learned potential left them, with forces under the limit, so the outer atoms' moves are unsure.", "The cut breaks no bond between nearest neighbours.", "The slab is bare and stoichiometric. A learned potential (PET-OMat) chose its cut and starting positions, from which r²SCAN+rVV10 relaxed it, with its middle held. A reconstruction may have been missed.", "The remaining notes are on the crystal's structure and ground state.", "The gap in r²SCAN+rVV10 is typically 20 to 30% too narrow, by our tests."], "caution": "The crystal's structure or ground state is in some doubt; see the notes after the results.", "structure": {"cell": {"a": 2.892, "b": 4.823, "c": 4.829}, "sites": [["Si", "2a", 0, 0.1114, 0], ["N", "2a", 0, 0.984, 0.3332], ["F", "2a", 0, 0.4399, 0.0243]], "relaxed_in": "r²SCAN+rVV10", "starting_structure": "a calculated one from the Alexandria database", "slab": {"atoms": 30, "thickness_A": 24.1, "surface_cell": {"a": 2.89, "b": 4.83, "gamma": 90.0}}}, "values": {"surface_energy_J_per_m2": 0.23, "cleavage_energy_meV_per_A2": 28.5, "ionisation_energy_eV": 8.49, "electron_affinity_eV": 2.57, "ionisation_energy_hse06_eV": 9.25, "electron_affinity_hse06_eV": 2.4, "gap_at_face_eV": 5.93, "tensile_surface_stress_averaged_over_directions_N_per_m": 0.4, "outer_atoms_move_out_from_slab_middle_A": {"F": 0.02}}, "ground_state": {"method": "r²SCAN+rVV10", "program": "dft", "energy_above_hull_meV_per_atom": 13, "magnetic_order": "none"}, "notes_on_the_results": {"notes": ["The remaining notes are on the crystal's structure and ground state.", "The crystal lies 13 meV per atom above another structure of this formula, one from our own calculations in space group Pca2_1."]}, "run_times": {"this_property": ["The learned potential PET-OMat, first guess at the structure, which DFT may not use (6 atoms): 7 s on 4 vCPUs (Intel Xeon).", "The learned potential PET-OMat, screening and relaxations of candidate slabs (at most 128 atoms, 13 faces): 6.0 min on 16 vCPUs (AMD EPYC).", "r²SCAN+rVV10 relaxation in a fixed cell (18 atoms, 24 k-points, cell with vacuum, 5 steps): 25 s on 4 vCPUs (AMD EPYC).", "r²SCAN+rVV10 single point, 2 runs: 6 s (6 atoms, 175 k-points) and 17 s (18 atoms, 35 k-points, cell with vacuum) on 4 vCPUs (AMD EPYC).", "r²SCAN+rVV10 relaxation in a fixed cell (30 atoms, 24 k-points, cell with vacuum, 4 steps): 12 s on 16 vCPUs (AMD EPYC).", "r²SCAN+rVV10 single point (30 atoms, 35 k-points, cell with vacuum): 6 s on 16 vCPUs (AMD EPYC).", "r²SCAN+rVV10 single point (18 atoms, 15 k-points, cell with vacuum): 11 s on 4 vCPUs (AMD EPYC).", "r²SCAN+rVV10 single point with band energies (30 atoms, 35 k-points, bands at 43 k-points, cell with vacuum): 21 s on 16 vCPUs (AMD EPYC).", "r²SCAN+rVV10 single point with band energies (6 atoms, 108 k-points, bands at 1 k-point): 4 s on 4 vCPUs (AMD EPYC).", "HSE06 single point with band energies (6 atoms, 108 k-points, bands at 2 k-points): 5 s on 16 vCPUs (AMD EPYC).", "HSE06 single point (18 atoms, 15 k-points, cell with vacuum): 14 s on 16 vCPUs (AMD EPYC).", "Together these used 1.9 vCPU-hours."]}}